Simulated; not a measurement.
{"formula": "C18H14ClN3O3", "space_group": "P-1", "property": "effective masses", "method": {"name": "r²SCAN+rVV10 without spin–orbit coupling or phonons, as the bare bands' conductivity masses, averaged over each edge's carriers at 300 K", "program": "The DFT code and BoltzTraP2 26.3.1"}, "notes": ["A carrier's mass is the harmonic mean over directions.", "The distance to the next band is the least at one k-point, among the states within 0.1 eV of the edge.", "A density-of-states mass gives the effective density of states at 300 K, and can lie under the conductivity mass where a band isn't parabolic.", "Coordinates of k are in the reciprocal axes of the conventional cell.", "The remaining notes are on the crystal's structure and ground state.", "In a crystal of molecules, the gap in r²SCAN+rVV10 was typically 35 to 45% narrower than by G₀W₀ in our tests."], "structure": {"cell": {"a": 8.229, "b": 8.814, "c": 11.682, "alpha": 75.8, "beta": 69.63, "gamma": 77.71}, "sites": [["C", "2i", 0.0158, 0.0446, 0.3481], ["C", "2i", 0.0616, 0.0833, 0.6461], ["C", "2i", 0.0878, 0.8084, 0.64], ["C", "2i", 0.1831, 0.2367, 0.3407], ["C", "2i", 0.1783, 0.0992, 0.9327], ["C", "2i", 0.1779, 0.2607, 0.8941], ["C", "2i", 0.2001, 0.0626, 0.333], ["C", "2i", 0.2346, 0.0219, 0.0337], ["C", "2i", 0.2405, 0.0601, 0.632], ["C", "2i", 0.2396, 0.3403, 0.9561], ["C", "2i", 0.2649, 0.7829, 0.626], ["C", "2i", 0.2932, 0.1004, 0.0982], ["C", "2i", 0.2988, 0.2622, 0.0556], ["C", "2i", 0.2956, 0.7736, 0.1543], ["C", "2i", 0.3398, 0.912, 0.6231], ["C", "2i", 0.3412, 0.0153, 0.2131], ["C", "2i", 0.3635, 0.8389, 0.2201], ["C", "2i", 0.4416, 0.7344, 0.303], ["H", "2i", 0.0114, 0.7991, 0.3506], ["H", "2i", 0.0411, 0.5905, 0.6175], ["H", "2i", 0.1345, 0.3229, 0.8153], ["H", "2i", 0.1353, 0.0321, 0.885], ["H", "2i", 0.2223, 0.409, 0.4738], ["H", "2i", 0.2432, 0.9929, 0.4117], ["H", "2i", 0.2482, 0.5891, 0.1037], ["H", "2i", 0.3022, 0.1595, 0.6264], ["H", "2i", 0.2996, 0.4257, 0.5717], ["H", "2i", 0.3429, 0.6684, 0.6165], ["H", "2i", 0.3512, 0.3252, 0.1006], ["H", "2i", 0.3192, 0.5355, 0.2342], ["H", "2i", 0.4638, 0.05, 0.2089], ["H", "2i", 0.4783, 0.8949, 0.612], ["O", "2i", 0.1887, 0.4383, 0.5548], ["O", "2i", 0.2268, 0.8615, 0.0659], ["O", "2i", 0.3016, 0.3071, 0.3349], ["N", "2i", 0.0146, 0.3016, 0.3561], ["N", "2i", 0.2854, 0.6207, 0.1673], ["N", "2i", 0.4916, 0.3554, 0.6299], ["Cl", "2i", 0.2441, 0.5426, 0.9056]], "relaxed_in": "r²SCAN+rVV10", "starting_structure": "a measured one from the Crystallography Open Database"}, "values": {"electron_mass_mₑ": 5.9, "electron_masses_by_direction_mₑ": {"at 10° from a": 2.7, "at 7° from b": 10, "at 7° from the normal to the ab plane": 25}, "electron_density_of_states_mass_mₑ": 6.1, "effective_density_of_conduction_states_at_300_K_per_cm3": 3.7e+20, "conduction_bottom_at": "zone-boundary point k = (0, 0.5, 0)", "distance_to_the_next_conduction_band_eV": 0.15, "hole_mass_mₑ": 17, "hole_masses_by_direction_mₑ": {"at 17° from a": 8.5, "at 17° from the normal to the ab plane": 26, "at 17° from the normal to the ac plane": 38}, "hole_density_of_states_mass_mₑ": 9.3, "effective_density_of_valence_states_at_300_K_per_cm3": 7.1e+20, "valence_top_at": "zone-boundary point k = (0, 0.5, 0)", "distance_to_the_next_valence_band_eV": 0.0}, "ground_state": {"method": "r²SCAN+rVV10", "program": "dft", "energy_above_hull_meV_per_atom": 249, "magnetic_order": "none"}, "notes_on_the_results": {"notes": ["The remaining notes are on the crystal's structure and ground state.", "Its volume ends 8% smaller than in the measured structure from which it began. The calculation leaves out thermal and zero-point expansion."], "on_the_method": {"known_error": "We have no test on crystals of molecules or on bands as narrow as its electrons' and holes', whose masses depend strongly on the functional, and whose real carriers often hop as small polarons."}}, "run_times": {"this_property": ["r²SCAN+rVV10 single point with band energies, 6 runs (78 atoms, 18 k-points): from 17 s (bands at 38 k-points) to 2.7 min (bands at 320 k-points) on 16 vCPUs, summing to 7.0 min.", "BoltzTraP2, band interpolation and Boltzmann transport (78 atoms, 8 bands, 364 irreducible k-points): 3 s on 4 vCPUs (Intel Xeon).", "Together these used 1.9 vCPU-hours."]}}